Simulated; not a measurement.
{"material": "amorphous SiO₂/largely crystalline HfO₂ with an oxide layer of 50% Al and 50% Sc", "family": "dipole layers between amorphous silica and largely crystalline hafnia", "design": {"dopant": "Sc", "codopant": "Al", "share": 50}, "added_cations_1e14_per_cm2": {"Al": 3.63, "Sc": 3.63}, "method": "Learned potentials made this structure. NEP89 quenched the two films, and PET-MAD relaxed them, and then, with every mass set to 25 u, melted the middle of the stack at 5000 K, held it at 3200 K for 4.5 ps, cooled it to 1400 K in 9 ps and then to 100 K, and relaxed it. r²SCAN at 500 eV (PAW, Γ point, dipole correction) then relaxed it for up to 12 steps, towards 0.12 eV/Å. Atoms tagged 0 stayed where the potentials put them, and those tagged 2 moved as one body. The undoped stacks' and crystalline oxides' values were calculated beforehand in the DFT code, with the same PAW files. A threshold shift is the vacuum step of a blank, which is the same stack with a layer of HfO₂, less this stack's.", "check_against_measurements": "This method missed its check: for six elements, differences between mean shifts were 0.32 V off, where 0.25 was allowed and predicting no change gives 0.44. That supports a large change's direction, and not its size. The other quantities are unchecked. Measured with Al alone, in other stacks: +40 mV for each 10¹⁴/cm² (Suarez-Segovia et al., IEEE Electron Device Letters), and +0.12 V for 0.56 nm of its oxide (Zheng et al., IEEE Transactions on Electron Devices, 2022). Measured with Sc alone, in other stacks: −0.05 V for a whole film of its oxide, with fixed charge taken out (Adachi et al., ECS Transactions 11(4), 157, 2007).", "limits": "There is no silicon channel, gate metal or fixed charge, and the layer was put at the interface by hand. The potentials have no explicit long-range electrostatics. PET-MAD's energies favour large dipoles more than r²SCAN's do, so it probably exaggerates differences between layers. The slab's free faces can set its gap. The melt's height is fixed by an assumed volume for each oxide, which the added thickness mostly repeats.", "note": "This is one small glass. Its step scatters from glass to glass by 0.6 to 1.2 V, depending on the layer, so only the mean of many is a prediction. A state's shares are as the DFT code divides it among the atoms, and another division would give other shares.", "zero_of_the_shifts": "The blank only adds HfO₂ to HfO₂, which should shift nothing, yet its vacuum step lies 0.26 ± 0.05 V from that of the stack with no layer, for an unknown cause. So the zero of these shifts is unsure by about that much, and those from the blank were mostly more negative than the measured ones. This layer's mean shift is negative from the blank and positive from the stack with no layer, so the calculation doesn't show which way it moves a threshold.", "threshold_shift_of_all_cells_V": {"mean": -0.108, "standard_error": 0.071, "cells": 127, "mean_from_the_stack_with_no_layer": 0.156}, "r2SCAN": {"vacuum_step_hafnia_less_silica_eV": -1.544, "slab_gap_eV": 4.381, "highest_filled_state_shares": {"O": 0.95, "Si": 0.0, "Hf": 0.05, "Sc": 0.0, "Al": 0.0}, "lowest_empty_state_shares": {"O": 0.42, "Si": 0.0, "Hf": 0.45, "Sc": 0.11, "Al": 0.01}, "threshold_shift_V": -0.132, "largest_force_left_eV_per_angstrom": 0.107, "dopants": {"Al": {"effective_coordination_number": 4.16, "oxygen_bond_angstrom": 1.79, "share_of_its_oxygens_on_Si": 0.5, "share_of_its_oxygens_on_Hf": 0.38}, "Sc": {"effective_coordination_number": 4.81, "oxygen_bond_angstrom": 2.087, "share_of_its_oxygens_on_Si": 0.42, "share_of_its_oxygens_on_Hf": 0.53}}, "Si_O_Si_bridges": 43, "oxygens_on_one_Si": 10, "O_O_bonds": 0}, "structure_from_the_learned_potentials": {"cell_angstrom": [10.5, 10.5, 29.0], "elements": "O O O O Si O O Si Si Si O O Si O O O O Si Si O O O O O Si Si O Si O O O O O Si Si Si O Si Si Si Si O O O O O O Si O O O O O O O O O O Si Si Si O O Si O O Si O O O Si O O O Hf O O Hf O O O Hf O O Hf O Hf Hf O O O O Hf Hf Hf O O O Hf Hf O O O O O O O Hf Hf Hf Hf O O Hf Hf O O O O Hf O O Hf Hf O Hf O Hf O O O Hf O O O O O O Hf O O O O O O O Sc O Al O Sc O O Al O O Sc O O O Al Sc Al O", "tags": "01001011111001110110111010011010100000000111001001101010000100000110111021211212122221222112111221122222221111111222111112112112121212122222121111111111111111111111", "positions_angstrom": [[6.782, 2.084, 7.645], [8.762, 8.88, 14.974], [2.41, 1.189, 8.443], [6.141, 0.869, 5.406], [0.186, 6.479, 12.105], [6.708, 7.78, 6.674], [4.389, 7.215, 12.777], [10.266, 1.066, 11.711], [9.35, 6.26, 9.307], [5.671, 8.198, 12.494], [4.071, 2.234, 14.331], [4.824, 8.987, 5.526], [7.979, 6.825, 7.092], [5.218, 2.588, 12.098], [3.736, 4.653, 13.012], [10.384, 6.676, 10.508], [10.348, 5.186, 8.327], [2.349, 0.464, 9.917], [6.598, 6.087, 10.834], [9.706, 1.882, 8.048], [1.209, 0.87, 10.99], [8.247, 6.279, 14.69], [7.974, 5.687, 10.013], [5.014, 4.557, 7.842], [4.738, 2.125, 10.598], [10.426, 5.354, 6.712], [1.465, 5.712, 6.26], [10.024, 3.663, 13.384], [2.151, 9.395, 9.484], [2.702, 5.34, 8.538], [10.068, 5.094, 12.632], [10.083, 3.88, 6.155], [10.076, 2.603, 12.178], [9.359, 0.531, 8.882], [7.016, 2.098, 6.032], [4.957, 0.007, 6.134], [5.346, 5.989, 5.584], [6.513, 0.741, 8.502], [1.21, 9.049, 8.166], [5.143, 7.518, 6.194], [9.977, 2.309, 6.501], [5.15, 5.758, 10.098], [9.976, 0.156, 13.007], [0.671, 3.466, 14.471], [9.336, 6.486, 6.216], [7.905, 10.429, 8.521], [3.682, 0.906, 10.687], [2.366, 6.455, 7.411], [0.948, 1.643, 6.166], [6.399, 7.698, 11.115], [6.019, 1.397, 9.905], [7.331, 5.355, 7.281], [9.735, 7.613, 12.833], [8.602, 1.874, 5.692], [4.022, 3.43, 9.912], [1.222, 7.476, 7.956], [6.362, 3.542, 5.632], [3.753, 7.246, 7.057], [2.174, 0.802, 6.846], [3.212, 6.202, 13.269], [5.979, 4.816, 6.562], [10.334, 9.829, 8.441], [5.356, 10.391, 7.731], [4.13, 4.898, 9.159], [1.809, 9.721, 6.818], [1.78, 6.525, 12.493], [4.726, 3.422, 13.418], [3.577, 0.885, 6.026], [9.26, 0.8, 10.466], [6.001, 3.908, 14.358], [8.525, 7.666, 13.895], [8.545, 7.534, 8.412], [7.598, 5.56, 21.768], [5.786, 8.106, 17.806], [2.346, 6.679, 22.065], [2.328, 9.373, 19.694], [2.355, 6.859, 19.868], [9.348, 1.428, 22.066], [0.534, 9.759, 17.882], [7.596, 8.086, 21.576], [3.635, 4.075, 16.619], [4.096, 4.096, 23.165], [4.088, 2.839, 21.582], [5.847, 8.052, 23.528], [2.346, 1.43, 22.066], [0.584, 6.904, 17.96], [5.849, 6.678, 22.06], [4.096, 9.345, 23.163], [2.349, 5.245, 23.594], [0.504, 4.34, 17.728], [2.364, 1.423, 16.277], [0.594, 8.086, 21.578], [7.376, 8.505, 19.381], [2.243, 0.383, 18.227], [4.18, 2.881, 19.538], [5.85, 5.244, 23.588], [0.595, 2.836, 21.583], [5.668, 9.648, 19.635], [5.559, 10.448, 17.526], [5.848, 1.428, 22.064], [9.348, 2.8, 23.536], [2.344, 8.052, 23.534], [5.847, 10.492, 23.591], [2.348, 10.494, 23.592], [4.096, 0.313, 21.772], [7.596, 2.836, 21.58], [2.414, 4.108, 19.532], [9.402, 5.676, 18.347], [7.545, 3.074, 19.385], [0.549, 3.056, 19.521], [4.111, 8.284, 19.32], [5.65, 9.579, 15.654], [0.5, 1.741, 18.038], [0.597, 9.341, 23.163], [7.598, 9.34, 23.161], [9.348, 10.491, 23.593], [3.731, 9.567, 17.695], [9.22, 9.438, 19.593], [5.839, 6.126, 16.059], [9.3, 0.441, 18.155], [5.882, 6.926, 19.92], [7.598, 0.311, 21.774], [2.143, 5.614, 18.281], [6.123, 5.934, 18.087], [9.346, 8.049, 23.531], [0.53, 8.36, 19.444], [5.588, 4.248, 19.146], [7.599, 4.094, 23.161], [5.93, 1.847, 19.956], [9.346, 5.243, 23.59], [4.107, 1.593, 18.009], [0.598, 4.093, 23.167], [2.298, 1.624, 19.913], [5.846, 2.804, 23.532], [7.446, 0.896, 14.276], [0.598, 0.31, 21.773], [0.599, 5.558, 21.774], [2.346, 2.803, 23.538], [9.349, 6.677, 22.061], [4.088, 8.088, 21.578], [9.28, 1.654, 19.891], [4.096, 5.562, 21.773], [7.937, 7.091, 17.826], [9.422, 6.885, 19.949], [5.661, 1.613, 16.159], [6.806, 5.363, 12.257], [0.692, 2.424, 16.093], [7.583, 9.86, 17.669], [9.032, 0.093, 14.458], [3.068, 6.347, 14.871], [6.857, 8.031, 16.043], [9.353, 4.196, 19.75], [8.561, 3.63, 14.19], [4.135, 5.687, 16.042], [7.696, 4.599, 17.869], [9.536, 1.134, 15.85], [7.538, 2.331, 15.664], [7.892, 1.997, 17.726], [6.92, 7.996, 13.586], [5.243, 9.72, 12.678], [3.929, 2.348, 16.18], [5.497, 0.453, 14.172], [7.367, 4.943, 13.839], [3.896, 6.414, 17.748]]}, "structure_after_r2SCAN": {"cell_angstrom": [10.5, 10.5, 29.0], "elements": "O O O O Si O O Si Si Si O O Si O O O O Si Si O O O O O Si Si O Si O O O O O Si Si Si O Si Si Si Si O O O O O O Si O O O O O O O O O O Si Si Si O O Si O O Si O O O Si O O O Hf O O Hf O O O Hf O O Hf O Hf Hf O O O O Hf Hf Hf O O O Hf Hf O O O O O O O Hf Hf Hf Hf O O Hf Hf O O O O Hf O O Hf Hf O Hf O Hf O O O Hf O O O O O O Hf O O O O O O O Sc O Al O Sc O O Al O O Sc O O O Al Sc Al O", "tags": "01001011111001110110111010011010100000000111001001101010000100000110111021211212122221222112111221122222221111111222111112112112121212122222121111111111111111111111", "positions_angstrom": [[6.782, 2.084, 7.645], [8.691, 8.984, 14.83], [2.41, 1.189, 8.443], [6.141, 0.869, 5.406], [0.191, 6.586, 11.975], [6.708, 7.78, 6.674], [4.396, 7.35, 12.57], [10.259, 1.142, 11.65], [9.349, 6.266, 9.269], [5.709, 8.283, 12.266], [3.924, 2.367, 14.095], [4.824, 8.987, 5.526], [7.979, 6.825, 7.092], [5.27, 2.625, 12.02], [3.788, 4.791, 12.824], [10.373, 6.809, 10.401], [10.348, 5.186, 8.327], [2.349, 0.469, 9.908], [6.617, 6.108, 10.748], [9.706, 1.882, 8.048], [1.193, 0.925, 10.934], [8.225, 6.384, 14.592], [7.998, 5.649, 9.978], [5.014, 4.557, 7.842], [4.733, 2.13, 10.553], [10.426, 5.354, 6.712], [1.465, 5.712, 6.26], [9.986, 3.788, 13.221], [2.152, 9.399, 9.486], [2.702, 5.34, 8.538], [10.05, 5.201, 12.454], [10.083, 3.88, 6.155], [10.039, 2.691, 12.052], [9.359, 0.531, 8.882], [7.016, 2.098, 6.032], [4.957, 0.007, 6.134], [5.346, 5.989, 5.584], [6.513, 0.741, 8.502], [1.21, 9.049, 8.166], [5.143, 7.518, 6.194], [9.977, 2.309, 6.501], [5.151, 5.769, 10.068], [10.008, 0.246, 12.954], [0.663, 3.621, 14.275], [9.336, 6.486, 6.216], [7.905, 10.429, 8.521], [3.667, 0.927, 10.698], [2.366, 6.455, 7.411], [0.948, 1.643, 6.166], [6.458, 7.736, 10.922], [6.01, 1.395, 9.89], [7.331, 5.355, 7.281], [9.765, 7.707, 12.748], [8.602, 1.874, 5.692], [4.004, 3.429, 9.891], [1.222, 7.476, 7.956], [6.362, 3.542, 5.632], [3.753, 7.246, 7.057], [2.174, 0.802, 6.846], [3.219, 6.335, 13.042], [5.979, 4.816, 6.562], [10.334, 9.829, 8.441], [5.356, 10.391, 7.731], [4.13, 4.898, 9.159], [1.809, 9.721, 6.818], [1.799, 6.62, 12.257], [4.702, 3.523, 13.263], [3.577, 0.885, 6.026], [9.226, 0.814, 10.454], [5.976, 3.934, 14.244], [8.524, 7.751, 13.768], [8.545, 7.534, 8.412], [7.434, 5.65, 21.451], [5.618, 8.204, 17.497], [2.182, 6.769, 21.748], [2.162, 9.461, 19.391], [2.189, 6.941, 19.545], [9.184, 1.518, 21.749], [0.367, 9.848, 17.586], [7.432, 8.176, 21.259], [3.504, 4.17, 16.358], [3.932, 4.185, 22.848], [3.924, 2.929, 21.265], [5.683, 8.142, 23.211], [2.182, 1.52, 21.749], [0.43, 6.991, 17.635], [5.684, 6.768, 21.743], [3.932, 9.434, 22.846], [2.185, 5.335, 23.278], [0.352, 4.411, 17.408], [2.201, 1.518, 16.004], [0.43, 8.176, 21.262], [7.207, 8.615, 19.088], [2.078, 0.464, 17.932], [4.024, 2.98, 19.227], [5.686, 5.334, 23.271], [0.431, 2.926, 21.267], [5.486, 9.739, 19.33], [5.388, 10.532, 17.223], [5.684, 1.518, 21.748], [9.184, 2.89, 23.219], [2.18, 8.142, 23.217], [5.683, 10.582, 23.274], [2.184, 10.584, 23.275], [3.932, 0.403, 21.456], [7.432, 2.926, 21.264], [2.255, 4.208, 19.207], [9.247, 5.772, 18.02], [7.376, 3.185, 19.087], [0.392, 3.162, 19.222], [3.939, 8.373, 19.007], [5.517, 9.677, 15.346], [0.354, 1.817, 17.784], [0.433, 9.431, 22.846], [7.434, 9.43, 22.844], [9.184, 10.581, 23.276], [3.563, 9.648, 17.382], [9.058, 9.527, 19.301], [5.72, 6.215, 15.747], [9.137, 0.537, 17.879], [5.723, 7.021, 19.611], [7.434, 0.401, 21.457], [1.993, 5.705, 17.952], [5.981, 6.033, 17.794], [9.182, 8.139, 23.214], [0.362, 8.442, 19.125], [5.442, 4.343, 18.846], [7.435, 4.184, 22.844], [5.764, 1.945, 19.644], [9.182, 5.333, 23.273], [3.95, 1.681, 17.709], [0.434, 4.182, 22.85], [2.157, 1.724, 19.609], [5.682, 2.893, 23.216], [7.366, 0.979, 14.054], [0.434, 0.399, 21.456], [0.435, 5.648, 21.457], [2.182, 2.893, 23.221], [9.185, 6.767, 21.744], [3.924, 8.178, 21.262], [9.117, 1.757, 19.596], [3.932, 5.652, 21.456], [7.772, 7.194, 17.56], [9.281, 6.968, 19.633], [5.511, 1.691, 15.875], [6.77, 5.451, 12.203], [0.547, 2.554, 15.874], [7.411, 9.962, 17.384], [8.938, 0.181, 14.298], [2.98, 6.487, 14.625], [6.726, 8.153, 15.776], [9.196, 4.302, 19.428], [8.537, 3.75, 14.049], [4.017, 5.773, 15.774], [7.54, 4.695, 17.544], [9.406, 1.238, 15.662], [7.397, 2.431, 15.43], [7.724, 2.094, 17.458], [6.93, 8.068, 13.387], [5.315, 9.813, 12.392], [3.77, 2.43, 15.915], [5.411, 0.572, 13.879], [7.316, 5.049, 13.781], [3.762, 6.503, 17.456]]}, "run_times": ["melt and quench of 2 cells with the learned potential PET-MAD, 64 runs (164 atoms): 2,060 to 5,225 s each on 4 vCPUs (AMD EPYC, Intel Xeon).", "r²SCAN relaxation, 128 runs (164 atoms): 98 to 963 s each on 16 vCPUs (AMD EPYC, Intel Xeon).", "HSE06 single point, 4 runs (164 atoms): 377 to 1,376 s each on 16 vCPUs (AMD EPYC, Intel Xeon)."]}